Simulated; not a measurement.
{"material": "amorphous Si₇₈Al₂₂ oxynitride with 60% N", "nominal_atomic_percent": {"Al": 8.97, "N": 35.55, "O": 23.7, "Si": 31.79}, "how_its_cells_were_made": "The learned potential PET-MAD-S 1.6 cooled 6 melts of about 98 atoms (starting temperature 3800 to 4400 K) at 84 to 96 K/ps, with its pressure corrected to DFT's, to 45% of their starting temperature, and then to 300 K in a few ps. VASP, in r²SCAN+rVV10 without spin, then relaxed each glass's atoms and volume at 0 K. Springs kept the hot anions from pairing. So fast a quench leaves more disorder than a real glass has, and the composition may really crystallise or unmix.", "cell": "Number 4 of 6. One cell's values scatter about the glass's.", "atoms_in_the_cell": {"Al": 9, "N": 35, "O": 23, "Si": 31}, "structure": {"method": "A learned potential's quench, last relaxed in r²SCAN+rVV10 by our DFT code.", "cubic_cell_side_angstrom": 10.318, "positions_angstrom": {"Al": [[5.75, 0.63, 6.84], [0.06, 9.93, 10.11], [6.97, 8.67, 9.83], [4.79, 0.13, 2.16], [7.77, 2.32, 6.46], [3.5, 6.5, 8.8], [7.81, 5.43, 9.54], [0.3, 9.21, 2.37], [6.95, 4.56, 4.06]], "N": [[3.04, 7.09, 0.12], [9.73, 4.28, 5.77], [3.55, 3.41, 3.1], [9.87, 7.45, 2.45], [1.22, 3.17, 7.48], [4.19, 4.25, 7.83], [6.05, 5.18, 5.66], [9.5, 10.19, 1.37], [8.87, 2.57, 7.82], [5.31, 1.18, 3.74], [3.47, 7.51, 4.82], [3.48, 1.33, 1.28], [7.82, 1.47, 10.19], [0.5, 6.57, 4.78], [3.8, 8.84, 2.23], [1.97, 5.59, 8.48], [10.09, 4.5, 2.99], [4.22, 9.98, 6.77], [7.32, 0.55, 5.7], [9.52, 4.96, 8.67], [0.98, 0.6, 6.45], [6.21, 9.96, 8.53], [0.83, 5.37, 0.61], [4.35, 7.65, 7.71], [5.07, 1.93, 9.57], [6.04, 2.57, 7.1], [3.77, 9.68, 9.77], [7.83, 2.96, 4.63], [8.03, 6.18, 4.29], [6.37, 10.19, 0.98], [3.55, 4.4, 0.88], [2.23, 6.38, 2.65], [9.32, 8.86, 6.89], [1.86, 8.13, 6.58], [4.93, 6.25, 2.51]], "O": [[4.16, 3.07, 5.48], [5.75, 7.62, 0.17], [2.49, 5.25, 6.0], [0.99, 9.78, 8.57], [1.44, 9.2, 0.89], [2.64, 1.58, 8.78], [7.37, 5.77, 0.91], [0.85, 9.81, 3.92], [8.48, 6.39, 6.67], [2.68, 1.23, 4.38], [0.15, 1.44, 9.4], [0.14, 2.03, 4.28], [6.1, 3.97, 2.68], [7.66, 7.16, 8.84], [6.56, 4.31, 9.11], [1.28, 2.83, 1.46], [7.06, 7.88, 2.41], [8.72, 9.19, 9.46], [6.78, 8.14, 5.97], [8.51, 8.9, 4.24], [7.87, 1.15, 2.84], [0.04, 7.37, 9.01], [9.27, 3.4, 0.45]], "Si": [[0.52, 5.82, 9.28], [3.02, 8.68, 0.68], [3.96, 2.17, 4.17], [9.94, 3.84, 7.44], [4.6, 9.22, 8.33], [7.05, 6.54, 5.8], [2.02, 6.76, 5.53], [3.59, 8.45, 6.31], [5.43, 3.29, 8.65], [9.01, 7.99, 8.37], [3.61, 1.07, 9.94], [1.17, 0.83, 4.74], [9.63, 3.39, 4.3], [6.32, 0.83, 9.85], [8.4, 7.6, 3.24], [0.72, 9.31, 7.02], [0.15, 3.98, 1.37], [6.97, 1.44, 4.1], [3.66, 7.36, 3.11], [4.61, 4.54, 2.33], [9.43, 5.9, 5.42], [0.55, 6.21, 3.07], [1.22, 1.45, 7.99], [5.12, 3.95, 6.38], [8.0, 0.53, 1.36], [2.9, 2.89, 1.62], [2.47, 5.78, 1.02], [2.44, 4.38, 7.43], [9.07, 2.33, 9.51], [8.05, 9.25, 5.75], [6.23, 6.8, 1.46]]}}, "density": {"method": "The volume that VASP's r²SCAN+rVV10 gave after the learned potential's quench.", "known_error": "It was 4% from the measured density (root mean square) in 45 oxide glasses and dense films.", "g_per_cm3": 2.98}, "thermal_conductivity": {"method": "Calculated by the harmonic theory of Allen and Feldman, in r²SCAN+rVV10 without spin, by our plane-wave PAW DFT code. That relaxed the cell's atoms again at its volume, to 0.003 eV/Å, and found its force constants by perturbation theory, at 500 eV and Γ. They were interpolated to 4×4×4 wavevectors, with the long-ranged forces of the Born charges. A mode's diffusivity sums its couplings to the others by the heat flux, and we gave that sum's delta function a Gaussian's standard deviation of 1.8 meV, which is four spacings of the lower half of the modes. The modes have Bose–Einstein statistics, and the structure is frozen at every temperature. Anharmonicity, the long free paths of sound waves, any electrons' heat and a film's interfaces are left out.", "known_error": "It usually reads low, and it failed its check on films. For about 55 bulk oxide glasses at room temperature, it gave a median 0.8 of the measured value, and 0.65 to 1.1 for eight in ten. About a quarter of those were measured as diffusivities, which we multiplied by our own heat capacities. For 19 oxide and nitride films the median was 0.8 too, but that range was 0.5 to 1.6, and it predicted the changes between one laboratory's films no better than assuming none. In–Zn and In–Ga–Zn oxides read 0.45 to 0.75, and no oxide of Hf or Zr could be checked. Other temperatures are nearly unchecked, and the cold values can be much lower still, as Si₃N₄'s was at 100 K.", "at_300_k_w_per_m_k": 1.29, "along_x_y_and_z_at_300_k_w_per_m_k": [1.32, 1.28, 1.27], "by_temperature_w_per_m_k": {"100 K": 0.482, "150 K": 0.775, "200 K": 0.998, "250 K": 1.17, "300 K": 1.29, "400 K": 1.46, "500 K": 1.56, "600 K": 1.63}}, "dielectric_response": {"method": "Perturbation theory in r²SCAN+rVV10 by our DFT code, on a shifted 2×2×2 mesh, with the ions' part from the harmonic modes at Γ. One soft mode can dominate that part in a cell.", "known_error": "These weren't themselves checked against measurements. In 356 oxide cells both constants were a median 2% above those of a method in VASP, whose static constant erred by about 25% against measured oxides. That one was 1.6 to 1.8 times too high for five of nine films with much La or Zr, and only 0.4 to 0.6 of the four highest measured constants, those of Nb₂O₅, SrTa₂O₆, LaLuO₃ and a bismuth borate.", "electronic_dielectric_constant": 3.5, "static_dielectric_constant": 8.56, "mean_born_charges_e": {"Al": 2.86, "N": -2.33, "O": -1.94, "Si": 3.24}}, "run_times": ["r²SCAN+rVV10 relaxation, perturbation theory with a field and Allen–Feldman sums in our DFT code (98 atoms): 328 s on 16 vCPUs (AMD EPYC)."]}